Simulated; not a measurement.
{"step": "Ru(Me-amd)2* → Ru(Me-amd)* + Me-amd*", "abbreviations": {"Me-amd": "N,N'-dimethylacetamidinate, C4H9N2"}, "face": "RuAl(110)", "about": "Part of a network of reactions for the thermal atomic layer deposition of RuAl on itself. The slab was cut from the crystal at rev-vdW-DF2's lattice (a = 2.993 Å), and is 6.3 Å thick, with its lowest 50% of atoms held and Al and Ru outermost. In rev-vdW-DF2 its surface energy is 42% above that of the lowest face that was tried, (100), at chemical potentials midway between those of the film's equilibria with its two neighbouring solids. In rev-vdW-DF2's tests of this slab with Cl, CO and an adatom, a finer k-mesh than the energies' moved an energy of adsorption by up to 0.007 eV (0.4%), a wider cell (where the site was the same) by 0.01 eV (0.6%), and more held layers by 0.05 eV (2.7%), where the percentages are of those energies' mean size. The clean slab has no moment in rev-vdW-DF2, but r²SCAN+rVV10 has a magnetic state that is 1 meV an atom lower, which isn't used.", "method": "Plane-wave PAW DFT in our DFT code. rev-vdW-DF2 made the structures and vibrations, from starts that learned potentials proposed, and r²SCAN+rVV10, optB88-vdW and RPBE are single points on those structures. optB88-vdW is close kin to rev-vdW-DF2, so their agreement shows little, and RPBE has no dispersion, so it binds large fragments too weakly. A star marks what is adsorbed. Each fragment is alone in its cell on a clean face, where a film that grows is crowded and rough. Energies are electronic, with no zero-point energy unless they say so. The slab is Al56Ru56, with its lowest 56 atoms held, in a cell of 1.77 nm² by 25 Å, with a dipole correction. Its k-mesh is 2×2 shifted for structures and 3×3 shifted for energies, which are extrapolated from a Gaussian smearing of 0.2 eV. Each energy had a search for lower electronic states. rev-vdW-DF2's also tested for a magnet, and the other methods have spin only where it found one. Wavenumbers are with the slab held still, so by the reduced mass the stretch of a bond to one of its atoms is too low, by up to about half where that atom is much the lighter. Reactants and products are each at their lowest found, and apart, from runs that aren't among those timed here. Atoms count as bonded within 1.22 times the sum of their covalent radii plus 0.1 Å, and hollows of different stacking aren't told apart.", "search": "The learned potential PET-MAD began 64 scans, and refined the lowest, which it also tried at 24 other places. Another learned potential climbed from 32 copies of the lowest tops. A second search began from a low pose of Ru(Me-amd)2* that DFT had relaxed. DFT tried 2 of the lowest paths, and a lower one may exist. Moves between sites and conformers are taken to be faster than the step. One calculator jumped between all these structures, which is the likely cause of any warning on its trajectory's energy.", "known_errors": ["Against 15 barriers of small molecules on Ru, Rh, Ir and NiAl, derived from measurements (three are those of functionals that match molecular beams, one of them RPBE), the mean absolute error was 0.41 eV (46% of the mean size) in rev-vdW-DF2, 0.50 (55%) in r²SCAN+rVV10, 0.35 (39%) in optB88-vdW and 0.16 (18%) in RPBE. On average rev-vdW-DF2 put the 7 from the gas 0.56 eV (77%) too low, the 5 splittings on the surface 0.29 eV (31%) too low and the 3 recombinations 0.28 eV (22%) too high. In rev-vdW-DF2, 29 differences between them of over 0.2 eV (0.87 on average) were 58% off, and 86% had the right sign. So rev-vdW-DF2 missed our pass mark (0.2 eV and 25%, with differences under 50% off and 85% right in sign). RPBE met it. Trends between faces are barely tested. No measured case had a halogen, a precursor or a large ligand, or was on Mo or a silicide.", "In all 26 whole reactions that were checked against tabulated enthalpies (of metal halides, carbonyls and RuO₄), all four methods put the way from the gaseous precursor to the film too far uphill, by a mean 1.6 to 1.9 eV a molecule (47% to 57% of the mean size). Their spread doesn't show this error, and how it's shared among the steps is unknown.", "A random 162 steps were searched again on PET-MAD alone, about three times as hard and from another seed. In rev-vdW-DF2 its top was over 0.1 eV lower (about 14% of a typical barrier) in 24, and that much higher in 11. Only 10 of the lower ones were converged saddles that lead to the products, and those were at most 0.5 eV lower.", "As a test of the program alone, VASP made r²SCAN+rVV10 single points on the same structures for 1099 steps of smaller fragments without spin. Its barriers differed from our DFT code's by a mean 0.004 eV (0.6% of their mean size), and by at most 0.03."], "outcome": "The top is a saddle that was converged on DFT's forces, with a negative curvature along its mode. DFT relaxations from its two sides gave the structures before and after it. Those could stop at 0.05 eV/Å, so either may be a shelf and no true minimum.", "top_above_the_reactants_eV": {"rev-vdW-DF2": 1.87, "r²SCAN+rVV10": 1.93, "optB88-vdW": 1.77, "RPBE": 1.69, "range": "0.24 eV, 13% of their mean size (0.16 eV without RPBE)"}, "reaction_energy_eV": {"rev-vdW-DF2": 0.59, "r²SCAN+rVV10": 0.65, "optB88-vdW": 0.47, "RPBE": -0.47, "range": "1.12 eV, 206% of their mean size (0.18 eV without RPBE)", "signs": "differ, but only by RPBE's"}, "rates": {"about": "By transition-state theory, at kT/h over the highest in free energy of the top and the two sides, with no tunnelling, diffusion or count of equivalent paths. Where two fragments meet, a constant is per site, and is to be multiplied by both coverages. The adsorbate's atoms vibrate harmonically on a rigid slab, with imaginary modes and those under 50 cm⁻¹ raised to that, which understates the entropy of what is loosely bound.", "°C": [200, 300, 400], "forward": {"rev-vdW-DF2_zero_point_change_to_the_top_eV": -0.03, "rev-vdW-DF2_prefactor_over_the_top_at_300_°C_per_s": "4.4e+13", "log10_rate_constant_per_s": {"rev-vdW-DF2": [-5.9, -2.5, 0.0], "r²SCAN+rVV10": [-6.6, -3.0, -0.5], "optB88-vdW": [-4.9, -1.6, 0.7], "RPBE": [-4.1, -0.9, 1.3], "range": [2.5, 2.1, 1.8], "range_without_RPBE": [1.7, 1.4, 1.2]}}, "backward": {"rev-vdW-DF2_zero_point_change_to_the_top_eV": 0.0, "rev-vdW-DF2_prefactor_over_the_top_at_300_°C_per_s": "4.4e+09", "log10_rate_constant_per_s": {"rev-vdW-DF2": [-3.8, -1.5, 0.1], "r²SCAN+rVV10": [-3.8, -1.5, 0.1], "optB88-vdW": [-4.1, -1.7, -0.1], "RPBE": [-13.2, -9.3, -6.5], "range": [9.4, 7.8, 6.6], "range_without_RPBE": [0.3, 0.2, 0.2]}}}, "in_rev-vdW-DF2": {"apart": {"Ru(Me-amd)2*": "Ru to 1 Al and 4 Ru; N to 1 Ru (×4); C to 1 Ru (×2)", "Ru(Me-amd)*": "Ru to 2 Al and 2 Ru", "Me-amd*": "N to 1 Ru (×2)"}, "along_the_path": {"before": {"eV_against_the_top_on_the_structures_mesh": -0.93, "parting_Ru1–N6_Å": 2.13, "bonded": "Ru to 2 Al and 2 Ru; N to 1 Ru (×3); C to 1 Ru (×2); N to 1 Al and 1 Ru"}, "top": {"eV_against_the_top_on_the_structures_mesh": 0.0, "parting_Ru1–N6_Å": 3.1, "bonded": "Ru to 2 Al and 2 Ru; N to 1 Ru (×3); N to 1 Al and 1 Ru; C to 1 Ru"}, "after": {"eV_against_the_top_on_the_structures_mesh": -0.32, "parting_Ru1–N6_Å": 3.75, "bonded": "Ru to 2 Al and 2 Ru; N to 1 Ru (×3); N to 1 Al and 1 Ru; C to 1 Ru"}}, "at_the_top": {"bonds_to_the_slab_Å": {"Ru1–Al(s)": [2.27, 2.98], "Ru1–Ru(s)": [2.75, 3.01], "N6–Ru(s)": [2.1], "N12–Al(s)": [2.07], "N12–Ru(s)": [2.34], "N21–Ru(s)": [2.1], "C22–Ru(s)": [2.22], "N27–Ru(s)": [2.06]}, "own_bonds_Å": {"C2–N6": 1.47, "N6–C7": 1.33, "C7–C8": 1.51, "C7–N12": 1.37, "N12–C13": 1.48, "Ru1–N21": 2.16, "C17–N21": 1.47, "N21–C22": 1.46, "C22–C23": 1.51, "Ru1–N27": 2.02, "C22–N27": 1.41, "N27–C28": 1.46}, "bader_charge_e": -1.45, "bader_charges_e": {"Ru1": -0.12, "C2": 0.3, "N6": -1.1, "C7": 0.95, "C8": 0.01, "N12": -1.25, "C13": 0.29, "C17": 0.32, "N21": -0.96, "C22": 0.53, "C23": 0.0, "N27": -1.01, "C28": 0.33}, "work_function_eV": {"clean": 4.91, "with_it": 3.67}, "d_band_centre_of_the_bonded_atoms_when_clean_eV": -0.83, "largest_move_of_a_slab_atom_Å": 0.38, "wavenumbers_cm-1": "61i 55 77 83 100 111 121 135 166 167 180 190 200 218 225 228 229 238 252 256 271 304 310 324 328 342 368 430 436 494 521 530 544 601 607 736 791 866 939 997 1002 1009 1012 1069 1072 1075 1082 1086 1090 1093 1107 1120 1124 1184 1282 1308 1347 1349 1368 1377 1387 1392 1404 1408 1413 1415 1419 1423 1424 1427 1429 1436 1442 1456 1475 2819 2880 2882 2902 2908 2925 2938 2941 2950 2970 2973 2975 2980 3007 3011 3016 3046 3056", "structure_Å": "Ru1 0.00 0.00 1.81; C2 2.75 -1.62 3.03; H3 3.60 -2.33 3.07; H4 2.50 -1.30 4.06; H5 1.89 -2.16 2.62; N6 3.04 -0.48 2.16; C7 3.79 0.49 2.65; C8 4.40 0.39 4.02; H9 4.70 -0.65 4.23; H10 5.28 1.02 4.11; H11 3.68 0.69 4.81; N12 4.02 1.62 1.89; C13 4.43 2.80 2.67; H14 5.51 2.81 2.89; H15 3.86 2.89 3.62; H16 4.20 3.71 2.08; C17 0.64 2.70 3.32; H18 1.72 2.55 3.20; H19 0.31 2.20 4.25; H20 0.45 3.78 3.41; N21 -0.03 2.13 2.14; C22 -1.49 2.08 2.18; C23 -2.24 3.12 2.98; H24 -1.93 4.14 2.70; H25 -2.05 2.98 4.06; H26 -3.32 3.05 2.80; N27 -1.84 0.72 2.24; C28 -2.86 0.19 3.14; H29 -2.50 0.22 4.18; H30 -3.07 -0.85 2.85; H31 -3.80 0.77 3.06; Al(s) -1.91 -1.49 0.07; Al(s) 0.56 0.17 -0.38; Ru(s) 0.46 -2.38 0.03; Ru(s) -1.96 1.13 0.23; Ru(s) 2.92 -0.72 0.08; Al(s) 2.95 1.94 0.15; Ru(s) 5.38 1.04 0.08; Ru(s) 0.48 2.67 0.18"}}, "notes": ["Whatever has over nine atoms other than H is in a wider cell than the rest. Each energy is taken against its own cell's clean slab."], "run_times": ["a search for a fragment's poses with the learned potential PET-MAD (143 atoms): 1,102 s on 16 vCPUs (AMD EPYC).", "a search for a step's saddles with the learned potential PET-MAD, 2 runs (143 atoms): 4,650 to 6,187 s each on 16 vCPUs (AMD EPYC, Intel Xeon).", "rev-vdW-DF2 search for a saddle and its ends in our DFT code, with the learned potential PET-MAD choosing the steps, 2 runs (143 atoms): 1,244 to 3,517 s each on 16 vCPUs (AMD EPYC, Intel Xeon).", "rev-vdW-DF2 relaxation of a slab in our DFT code (112 atoms): 59 s on 16 vCPUs (Intel Xeon).", "rev-vdW-DF2 single point on a slab in our DFT code, with a search for lower electronic states, 3 runs (112 to 143 atoms): 43 to 1,091 s each on 16 vCPUs (AMD EPYC, Intel Xeon).", "r²SCAN+rVV10 single point on a slab in our DFT code, with a search for lower electronic states, 2 runs (112 to 143 atoms): 177 to 547 s each on 16 vCPUs (AMD EPYC, Intel Xeon).", "optB88-vdW single point on a slab in our DFT code, with a search for lower electronic states, 2 runs (112 to 143 atoms): 90 to 302 s each on 16 vCPUs (AMD EPYC, Intel Xeon).", "RPBE single point on a slab in our DFT code, with a search for lower electronic states, 2 runs (112 to 143 atoms): 69 to 189 s each on 16 vCPUs (AMD EPYC, Intel Xeon).", "searches for saddles and their ends with a learned potential, and not DFT (143 atoms): 16 s on one shared H100.", "rev-vdW-DF2 force constants of an adsorbate by finite differences in our DFT code, 6 runs (143 atoms): 893 to 1,773 s each on 16 vCPUs (AMD EPYC, Intel Xeon)."]}